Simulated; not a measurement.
{"material": "amorphous SiO₂/largely crystalline HfO₂ with an oxide layer of 75% Al and 25% Ba", "family": "dipole layers between amorphous silica and largely crystalline hafnia", "design": {"dopant": "Ba", "codopant": "Al", "share": 75}, "added_cations_1e14_per_cm2": {"Al": 5.44, "Ba": 1.81}, "method": "Learned potentials made this structure. NEP89 quenched the two films, and PET-MAD relaxed them, and then, with every mass set to 25 u, melted the middle of the stack at 5000 K, held it at 3200 K for 4.5 ps, cooled it to 1400 K in 9 ps and then to 100 K, and relaxed it. r²SCAN at 500 eV (PAW, Γ point, dipole correction) then relaxed it for up to 12 steps, towards 0.12 eV/Å. Atoms tagged 0 stayed where the potentials put them, and those tagged 2 moved as one body. The undoped stacks' and crystalline oxides' values were calculated beforehand in the DFT code, with the same PAW files. A threshold shift is the vacuum step of a blank, which is the same stack with a layer of HfO₂, less this stack's.", "check_against_measurements": "This method missed its check: for six elements, differences between mean shifts were 0.32 V off, where 0.25 was allowed and predicting no change gives 0.44. That supports a large change's direction, and not its size. The other quantities are unchecked. Measured with Al alone, in other stacks: +40 mV for each 10¹⁴/cm² (Suarez-Segovia et al., IEEE Electron Device Letters), and +0.12 V for 0.56 nm of its oxide (Zheng et al., IEEE Transactions on Electron Devices, 2022). No measured shift was compared for Ba.", "limits": "There is no silicon channel, gate metal or fixed charge, and the layer was put at the interface by hand. The potentials have no explicit long-range electrostatics. PET-MAD's energies favour large dipoles more than r²SCAN's do, so it probably exaggerates differences between layers. The slab's free faces can set its gap. The melt's height is fixed by an assumed volume for each oxide, which the added thickness mostly repeats.", "note": "This is one small glass. Its step scatters from glass to glass by 0.6 to 1.2 V, depending on the layer, so only the mean of many is a prediction. A state's shares are as the DFT code divides it among the atoms, and another division would give other shares.", "zero_of_the_shifts": "The blank only adds HfO₂ to HfO₂, which should shift nothing, yet its vacuum step lies 0.26 ± 0.05 V from that of the stack with no layer, for an unknown cause. So the zero of these shifts is unsure by about that much, and those from the blank were mostly more negative than the measured ones.", "threshold_shift_of_all_cells_V": {"mean": -0.43, "standard_error": 0.08, "cells": 127, "mean_from_the_stack_with_no_layer": -0.165}, "r2SCAN": {"vacuum_step_hafnia_less_silica_eV": -0.798, "slab_gap_eV": 4.551, "highest_filled_state_shares": {"O": 0.95, "Si": 0.0, "Hf": 0.05, "Al": 0.0, "Ba": 0.0}, "lowest_empty_state_shares": {"O": 0.39, "Si": 0.0, "Hf": 0.6, "Al": 0.0, "Ba": 0.0}, "threshold_shift_V": -0.795, "largest_force_left_eV_per_angstrom": 0.094, "dopants": {"Al": {"effective_coordination_number": 4.1, "oxygen_bond_angstrom": 1.78, "share_of_its_oxygens_on_Si": 0.14, "share_of_its_oxygens_on_Hf": 0.76}, "Ba": {"effective_coordination_number": 5.64, "oxygen_bond_angstrom": 2.776, "share_of_its_oxygens_on_Si": 0.17, "share_of_its_oxygens_on_Hf": 0.75}}, "Si_O_Si_bridges": 46, "oxygens_on_one_Si": 4, "O_O_bonds": 0}, "structure_from_the_learned_potentials": {"cell_angstrom": [10.5, 10.5, 29.0], "elements": "O O O Si O O Si O O Si Si Si O O Si Si O Si O Si O Si Si Si O O Si O Si O O O Si Si O O Si O O Si O O Si O O O O O O O O O O Si O Si Si O O Si O O O O O O O O Si O O O O O O O Hf Hf Hf Hf Hf Hf O Hf O Hf O O O O Hf O Hf O O O Hf O O Hf O O O O O O Hf Hf O O O O Hf Hf O O O O O O O O O O Hf O O O O O Hf Hf Hf Hf O Hf O Hf O O O O O Hf Al O O Al O O O O Al O Al O Al O O Ba Al O Ba", "tags": "1001000010000011101111011111001000101000010000101111001100011000011101012112222121111112122211222211221111112121212121112122212122112222121212211111111111111111111", "positions_angstrom": [[1.29, 10.23, 12.698], [1.394, 6.51, 7.57], [8.62, 4.161, 5.313], [0.383, 6.403, 11.104], [8.257, 10.079, 8.852], [5.277, 7.773, 5.784], [3.845, 8.242, 6.352], [9.301, 0.424, 6.751], [4.631, 8.452, 10.265], [4.896, 7.31, 9.063], [1.675, 0.043, 8.938], [8.517, 4.153, 8.44], [9.757, 8.275, 7.484], [2.667, 0.768, 7.901], [8.357, 9.905, 10.489], [6.984, 2.162, 11.207], [5.638, 2.241, 12.122], [6.628, 7.547, 6.638], [4.768, 6.132, 10.199], [2.658, 0.193, 11.973], [4.044, 2.278, 10.062], [7.23, 7.5, 12.378], [4.367, 3.67, 6.355], [4.536, 7.295, 11.434], [9.937, 9.855, 10.862], [9.843, 5.32, 11.765], [8.36, 4.836, 11.363], [0.492, 7.71, 12.068], [2.022, 5.938, 6.187], [6.277, 7.185, 8.205], [7.808, 8.523, 11.246], [3.202, 4.806, 6.221], [3.911, 0.792, 6.89], [8.727, 9.536, 7.402], [6.548, 2.528, 9.678], [3.847, 7.892, 7.956], [0.08, 9.276, 12.243], [3.892, 2.138, 5.932], [4.679, 3.568, 7.945], [0.535, 7.675, 8.29], [0.061, 2.708, 6.481], [8.034, 3.294, 11.778], [7.195, 4.681, 5.983], [7.486, 8.92, 6.57], [1.434, 8.998, 8.534], [0.747, 5.16, 5.47], [9.611, 9.479, 13.472], [3.81, 9.864, 6.11], [10.479, 6.99, 9.658], [7.643, 0.683, 11.197], [5.663, 7.687, 12.506], [2.95, 1.76, 12.335], [7.202, 4.192, 7.521], [10.064, 4.243, 6.132], [7.398, 5.93, 12.032], [2.66, 5.26, 12.339], [5.148, 2.332, 8.873], [7.341, 6.294, 5.922], [0.371, 0.977, 8.737], [4.118, 2.644, 11.642], [2.355, 0.026, 10.399], [2.702, 7.331, 5.598], [9.688, 4.899, 7.583], [8.979, 2.593, 8.557], [5.714, 4.137, 5.505], [1.72, 5.51, 11.025], [3.823, 4.179, 11.976], [8.226, 4.946, 9.777], [9.943, 1.676, 7.605], [3.4, 6.737, 12.435], [5.21, 1.019, 7.886], [3.812, 9.848, 12.701], [9.965, 0.994, 23.687], [6.896, 7.329, 16.645], [1.474, 7.612, 15.55], [1.216, 3.387, 21.672], [2.968, 4.805, 22.153], [1.216, 2.142, 23.259], [8.222, 7.387, 23.263], [6.223, 3.376, 15.973], [6.468, 4.806, 22.152], [8.114, 3.403, 19.5], [9.314, 7.397, 18.91], [8.233, 8.868, 19.532], [10.156, 0.667, 15.785], [3.485, 1.68, 16.465], [7.723, 10.154, 18.021], [8.227, 8.636, 21.68], [4.367, 3.038, 15.399], [1.217, 5.915, 21.872], [9.968, 10.051, 22.165], [1.219, 8.636, 21.679], [8.426, 1.158, 16.634], [9.887, 9.982, 20.058], [9.972, 8.683, 23.642], [2.967, 8.685, 23.635], [8.217, 2.14, 23.257], [2.965, 3.437, 23.628], [5.357, 4.333, 17.694], [6.288, 6.12, 18.276], [9.966, 3.436, 23.633], [4.716, 0.666, 21.869], [6.345, 9.991, 20.097], [6.611, 7.538, 19.639], [4.476, 7.065, 18.319], [2.96, 4.291, 19.726], [4.757, 8.611, 19.556], [1.337, 3.633, 18.756], [4.719, 5.919, 21.864], [7.734, 7.64, 13.953], [6.465, 3.436, 23.623], [1.237, 1.81, 19.305], [2.965, 10.053, 22.162], [5.92, 9.26, 16.278], [2.972, 6.242, 23.681], [6.387, 4.714, 20.014], [8.219, 0.663, 21.873], [1.939, 3.021, 16.924], [4.1, 1.84, 18.383], [9.066, 2.28, 18.223], [2.967, 0.996, 23.684], [5.066, 9.86, 17.987], [1.215, 0.664, 21.874], [4.714, 3.393, 21.669], [6.467, 10.054, 22.161], [6.448, 1.707, 17.174], [6.469, 6.243, 23.68], [10.031, 4.515, 19.809], [8.223, 3.387, 21.671], [8.22, 5.916, 21.869], [0.902, 9.586, 15.857], [4.791, 3.368, 19.46], [4.716, 2.142, 23.253], [4.72, 7.389, 23.259], [9.968, 6.241, 23.685], [9.969, 4.802, 22.157], [9.627, 8.351, 16.043], [1.219, 7.388, 23.264], [8.042, 2.696, 15.391], [6.47, 8.685, 23.633], [3.066, 9.754, 20.056], [4.718, 8.641, 21.677], [6.465, 0.996, 23.682], [1.251, 10.404, 19.489], [7.636, 6.338, 15.29], [8.084, 4.976, 18.105], [6.503, 2.143, 19.693], [3.892, 9.885, 14.44], [0.448, 5.567, 17.429], [4.537, 8.402, 15.161], [2.475, 0.202, 15.233], [4.915, 0.392, 15.463], [6.219, 0.676, 18.663], [9.291, 5.783, 15.289], [0.025, 6.765, 16.071], [6.379, 5.174, 15.159], [8.644, 8.984, 14.752], [1.409, 9.738, 17.697], [1.938, 4.916, 13.707], [0.06, 3.44, 14.791], [9.621, 5.76, 18.564], [7.5, 10.104, 15.362], [3.547, 6.007, 15.575]]}, "structure_after_r2SCAN": {"cell_angstrom": [10.5, 10.5, 29.0], "elements": "O O O Si O O Si O O Si Si Si O O Si Si O Si O Si O Si Si Si O O Si O Si O O O Si Si O O Si O O Si O O Si O O O O O O O O O O Si O Si Si O O Si O O O O O O O O Si O O O O O O O Hf Hf Hf Hf Hf Hf O Hf O Hf O O O O Hf O Hf O O O Hf O O Hf O O O O O O Hf Hf O O O O Hf Hf O O O O O O O O O O Hf O O O O O Hf Hf Hf Hf O Hf O Hf O O O O O Hf Al O O Al O O O O Al O Al O Al O O Ba Al O Ba", "tags": "1001000010000011101111011111001000101000010000101111001100011000011101012112222121111112122211222211221111112121212121112122212122112222121212211111111111111111111", "positions_angstrom": [[1.356, 10.154, 12.69], [1.394, 6.51, 7.57], [8.62, 4.161, 5.313], [0.406, 6.401, 11.105], [8.257, 10.079, 8.852], [5.277, 7.773, 5.784], [3.845, 8.242, 6.352], [9.301, 0.424, 6.751], [4.646, 8.465, 10.252], [4.896, 7.31, 9.063], [1.675, 0.043, 8.938], [8.517, 4.153, 8.44], [9.757, 8.275, 7.484], [2.667, 0.768, 7.901], [8.406, 9.924, 10.477], [6.992, 2.16, 11.198], [5.64, 2.219, 12.106], [6.628, 7.547, 6.638], [4.81, 6.14, 10.207], [2.695, 0.187, 11.958], [4.042, 2.291, 10.056], [7.303, 7.541, 12.364], [4.367, 3.67, 6.355], [4.599, 7.316, 11.43], [10.007, 9.846, 10.773], [9.901, 5.258, 11.718], [8.387, 4.84, 11.352], [0.438, 7.699, 12.09], [2.022, 5.938, 6.187], [6.277, 7.185, 8.205], [7.853, 8.54, 11.2], [3.202, 4.806, 6.221], [3.911, 0.792, 6.89], [8.727, 9.536, 7.402], [6.551, 2.522, 9.669], [3.847, 7.892, 7.956], [0.091, 9.292, 12.192], [3.892, 2.138, 5.932], [4.679, 3.568, 7.945], [0.535, 7.675, 8.29], [0.061, 2.708, 6.481], [8.02, 3.312, 11.767], [7.195, 4.681, 5.983], [7.486, 8.92, 6.57], [1.434, 8.998, 8.534], [0.747, 5.16, 5.47], [9.534, 9.647, 13.304], [3.81, 9.864, 6.11], [10.495, 6.985, 9.659], [7.701, 0.705, 11.189], [5.733, 7.71, 12.485], [2.943, 1.765, 12.316], [7.202, 4.192, 7.521], [10.064, 4.243, 6.132], [7.485, 5.97, 12.04], [2.716, 5.302, 12.336], [5.148, 2.332, 8.873], [7.341, 6.294, 5.922], [0.371, 0.977, 8.737], [4.125, 2.648, 11.638], [2.37, 0.029, 10.388], [2.702, 7.331, 5.598], [9.688, 4.899, 7.583], [8.979, 2.593, 8.557], [5.714, 4.137, 5.505], [1.778, 5.564, 11.021], [3.847, 4.188, 11.976], [8.22, 4.956, 9.769], [9.943, 1.676, 7.605], [3.462, 6.773, 12.434], [5.21, 1.019, 7.886], [3.885, 9.881, 12.664], [10.026, 1.174, 23.61], [6.999, 7.444, 16.582], [1.601, 7.716, 15.529], [1.277, 3.568, 21.594], [3.029, 4.985, 22.075], [1.276, 2.322, 23.182], [8.282, 7.567, 23.185], [6.32, 3.524, 15.907], [6.529, 4.986, 22.074], [8.19, 3.558, 19.424], [9.356, 7.553, 18.813], [8.297, 9.033, 19.463], [10.219, 0.721, 15.731], [3.605, 1.792, 16.394], [7.747, 10.278, 17.933], [8.288, 8.816, 21.602], [4.477, 3.147, 15.317], [1.278, 6.095, 21.794], [10.029, 10.231, 22.088], [1.28, 8.817, 21.601], [8.496, 1.278, 16.57], [9.939, 10.163, 19.978], [10.032, 8.863, 23.564], [3.028, 8.865, 23.558], [8.278, 2.32, 23.18], [3.026, 3.618, 23.55], [5.442, 4.495, 17.61], [6.372, 6.289, 18.235], [10.027, 3.616, 23.555], [4.777, 0.847, 21.791], [6.391, 10.174, 20.018], [6.667, 7.726, 19.571], [4.551, 7.209, 18.258], [3.027, 4.451, 19.613], [4.803, 8.778, 19.486], [1.41, 3.813, 18.639], [4.78, 6.099, 21.786], [7.826, 7.733, 13.917], [6.526, 3.616, 23.546], [1.313, 1.988, 19.196], [3.026, 10.233, 22.084], [6.02, 9.389, 16.244], [3.033, 6.422, 23.603], [6.451, 4.889, 19.933], [8.28, 0.843, 21.795], [2.056, 3.157, 16.829], [4.218, 1.972, 18.317], [9.118, 2.409, 18.157], [3.028, 1.177, 23.606], [5.106, 10.01, 17.911], [1.276, 0.845, 21.797], [4.775, 3.573, 21.591], [6.527, 10.234, 22.083], [6.507, 1.83, 17.077], [6.53, 6.423, 23.602], [10.104, 4.679, 19.736], [8.284, 3.568, 21.593], [8.28, 6.096, 21.791], [1.016, 9.681, 15.85], [4.862, 3.536, 19.378], [4.776, 2.323, 23.176], [4.781, 7.569, 23.181], [10.028, 6.421, 23.607], [10.029, 4.982, 22.079], [9.744, 8.446, 15.913], [1.28, 7.568, 23.186], [8.14, 2.816, 15.34], [6.531, 8.865, 23.555], [3.136, 9.945, 19.985], [4.779, 8.821, 21.599], [6.525, 1.176, 23.604], [1.315, 10.594, 19.451], [7.748, 6.442, 15.249], [8.166, 5.122, 18.022], [6.573, 2.317, 19.598], [3.988, 9.958, 14.404], [0.539, 5.699, 17.377], [4.648, 8.493, 15.132], [2.575, 0.288, 15.196], [5.016, 0.494, 15.378], [6.238, 0.849, 18.587], [9.396, 5.869, 15.233], [0.136, 6.858, 15.98], [6.487, 5.296, 15.054], [8.727, 9.117, 14.676], [1.474, 9.845, 17.688], [1.99, 4.995, 13.707], [0.15, 3.494, 14.718], [9.695, 5.916, 18.495], [7.584, 10.218, 15.302], [3.665, 6.11, 15.566]]}, "run_times": ["melt and quench of 2 cells with the learned potential PET-MAD, 64 runs (163 atoms): 2,420 to 5,878 s each on 4 vCPUs (AMD EPYC, Intel Xeon).", "r²SCAN relaxation, 127 runs (163 atoms): 106 to 1,000 s each on 16 vCPUs (AMD EPYC, Intel Xeon).", "HSE06 single point, 4 runs (163 atoms): 404 to 1,352 s each on 16 vCPUs (AMD EPYC, Intel Xeon)."]}